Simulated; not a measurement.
{"material": "amorphous HfSiO₄", "defect": "Mn in place of Si", "method": "These results are calculated by density functional theory, in the hybrid HSE06 unless a key names another functional. The film is modelled by 6 periodic cells, with no surface, which were chosen from 8 for a low energy, a wide gap and few dangling bonds. First the learned potential PET-MAD-S 1.6 quenched them from the melt at about 70 K/ps, with springs to keep hot anions from pairing. r²SCAN then aged each by keeping whichever of over 100 local disturbances lowered it, and r²SCAN+rVV10 relaxed it to zero stress. Plain r²SCAN then relaxed its atoms once more. Each site is a random Si atom of a cell. The film only relaxes about the defect, and isn't melted or annealed with it, so an impurity that was there during growth may be bonded otherwise. Our plane-wave PAW DFT code relaxed each charge at fixed volume and spin, first in r²SCAN (500 eV) from distorted starts and from the neighbouring charges' structures, and then in HSE06 (450 eV) from the best of those, at Γ. Spin–orbit coupling and zero-point motion are left out. Charged cells have Kumagai and Oba's correction, and vertical levels that of Gake et al., both in our own code, with the film's dielectric constants from perturbation theory in r²SCAN, at Γ in one to three of its cells.", "known_error": "In our tests, mostly on vacancies, H and main-group guests in oxides and nitrides, a site's thermodynamic level in HSE06 moved by 0.05 eV in VASP at the same structures (root mean square), by 0.2 in a cell four times as large, and by 0.2 with 60% more starts, which moved a mean of six sites by 0.1. Most hardly moved, and a few by 1 eV or more. Those starts moved HSE06's vertical levels by 0.4 eV, and formation energies in both HSE06 and r²SCAN by 0.2, apart from two sites in Si₃N₄. Where we compared them, HSE06's gaps of such cells lay from about 1.5 eV under measured ones (SiO₂ and AlN) to about 1 over (Nb₂O₅), so whether a level near an edge is in a real film's gap isn't settled.", "check_against_measurements": "In HSE06, eleven vertical levels in amorphous oxides were 0.9 eV from measured absorption, photoemission and detrapping energies (root mean square), which misses our bar of 0.6, though an absorption also has the attraction that these leave out. The error in a change was 1.2 eV, against 2.1 for predicting none. HSE06's thermodynamic levels in two silicate glasses failed against redox potentials in melts: under 80% of pairs were in order, and changes were worse than predicting none. A melt compensates each charge and these cells don't, and the errors follow the defect's charge, by about 1 eV for each unit.", "definitions": "A level is the Fermi level at which two relaxed charges are equal in energy, whatever barrier lies between them. A vertical level keeps the atoms of its first charge, and has no attraction between electron and hole. Each method's edges are its own highest filled and lowest empty levels of the same cell with nothing added. They can be tail states, and they and the film's own traps can lie on the miscoordinated atoms that a fast quench leaves. U is the level at which a charge gains an electron less that at which it loses one. It is given only at sites where every carrier is on or beside the defect, and the spin on the Mn changes in both steps with no bond between anions made or broken, so its mean needn't be the difference of the mean levels. A carrier counts as spread if under about half of it lies in a sphere of 15 atoms' volume. So small a cell can't hold a shallow, hydrogen-like state. A state with no unpaired electron is spin-restricted. Each method has its own state of each charge, which is the lowest that it found, except that one with a spread carrier has to be 0.7 eV lower to count, and one with a carrier trapped elsewhere 0.5 eV. Charges that weren't tried can be lower, as the film itself can trap further carriers. A bond is any contact within 0.45 Å of the covalent radii's sum that no third atom bridges at over 80°. Formation energies have the Fermi level at the method's own valence edge, and exchange atoms with δ-Mn and Si. They leave out what the glass itself gained, where undoing the defect shows a gain. If the Mn held all the change, its formal valence would be the charge plus 4. An atom's spin or share is that in its Voronoi cell.", "charges_tried": ["+1", "0", "−1", "−2"], "site": "6 of 6", "place_angstrom": [1.56, 8.88, 10.3], "bonds_of_the_Si_that_was_there_in_r2scan": "O at 1.59, O at 1.60, O at 1.62, O at 1.63 Å", "the_host_cells_atoms_by_number_of_bonds_in_r2scan": {"Hf": {"5": 3, "6": 12, "7": 3}, "O": {"2": 36, "3": 36}, "Si": {"4": 18}}, "structure_before_relaxing_made_from_the_r2scan_host": {"lattice_angstrom": [[11.503, -0.005, 0.246], [-0.005, 11.708, -0.087], [0.246, -0.087, 11.244]], "positions_angstrom": {"Hf1": [4.73, 9.12, 5.4], "Hf2": [11.22, 11.03, 1.56], "Hf3": [3.26, 10.63, 8.06], "Hf4": [6.1, 2.56, 10.02], "Hf5": [11.15, 4.14, 5.41], "Hf6": [0.31, 0.24, 9.45], "Hf7": [7.0, 9.18, 3.42], "Hf8": [7.96, 3.81, 1.02], "Hf9": [5.01, 0.48, 4.88], "Hf10": [8.44, 10.36, 5.98], "Hf11": [10.75, 2.57, 1.66], "Hf12": [3.76, 6.9, 3.51], "Hf13": [0.2, 5.58, 2.58], "Hf14": [6.19, 4.19, 4.73], "Hf15": [1.15, 3.53, 7.86], "Hf16": [9.31, 4.44, 9.1], "Hf17": [8.78, 1.14, 3.91], "Hf18": [2.84, 3.65, 4.81], "O19": [5.08, 11.12, 8.54], "O20": [7.39, 2.62, 5.31], "O21": [8.07, 10.08, 10.47], "O22": [9.92, 3.2, 11.4], "O23": [4.56, 1.51, 2.3], "O24": [4.51, 2.45, 4.93], "O25": [8.38, 10.76, 4.04], "O26": [1.13, 10.72, 4.95], "O27": [1.14, 11.14, 7.56], "O28": [5.47, 7.88, 3.83], "O29": [8.85, 7.53, 6.06], "O30": [4.18, 7.17, 1.52], "O31": [2.45, 2.82, 10.64], "O32": [10.13, 10.99, 9.15], "O33": [10.37, 10.15, 6.42], "O34": [10.85, 6.95, 7.58], "O35": [1.98, 6.53, 2.33], "O36": [0.61, 4.25, 0.92], "O37": [5.68, 4.45, 6.58], "O38": [0.27, 2.0, 8.65], "O39": [9.81, 2.66, 5.28], "O40": [4.0, 8.75, 7.37], "O41": [4.64, 1.43, 10.72], "O42": [2.02, 6.72, 7.61], "O43": [6.63, 2.12, 0.71], "O44": [2.31, 2.56, 3.18], "O45": [0.53, 8.11, 9.31], "O46": [8.84, 2.58, 2.45], "O47": [6.76, 9.24, 5.72], "O48": [8.51, 5.93, 8.13], "O49": [2.34, 0.88, 1.07], "O50": [6.34, 3.58, 2.67], "O51": [1.36, 5.11, 4.4], "O52": [9.48, 10.23, 1.32], "O53": [10.56, 0.79, 2.93], "O54": [6.78, 1.02, 3.3], "O55": [6.97, 9.44, 1.51], "O56": [10.72, 6.71, 1.57], "O57": [3.85, 10.98, 6.02], "O58": [3.78, 7.14, 5.62], "O59": [7.65, 5.52, 4.67], "O60": [10.01, 5.72, 10.44], "O61": [7.64, 3.94, 10.27], "O62": [2.98, 5.41, 11.24], "O63": [4.44, 6.16, 8.07], "O64": [8.8, 0.68, 6.1], "O65": [1.87, 8.01, 0.22], "O66": [6.29, 0.24, 6.39], "O67": [1.07, 8.8, 6.71], "O68": [2.98, 0.01, 3.55], "O69": [2.47, 0.39, 9.62], "O70": [3.12, 4.03, 7.05], "O71": [11.27, 0.98, 0.4], "O72": [0.74, 10.19, 10.8], "O73": [3.01, 9.03, 3.99], "O74": [6.84, 1.36, 8.74], "O75": [4.89, 3.74, 9.03], "O76": [7.73, 10.74, 7.99], "O77": [4.26, 5.01, 4.05], "O78": [1.16, 2.95, 5.82], "O79": [8.34, 5.67, 1.42], "O80": [8.46, 7.83, 3.58], "O81": [10.28, 5.95, 4.47], "O82": [1.17, 4.69, 9.47], "O83": [10.96, 4.36, 7.49], "O84": [5.42, 10.47, 3.91], "O85": [8.8, 7.98, 0.19], "O86": [8.98, 8.61, 8.41], "O87": [11.08, 3.72, 3.33], "O88": [8.7, 2.96, 7.78], "O89": [1.09, 10.15, 2.43], "O90": [2.82, 9.36, 9.46], "Si91": [2.98, 1.28, 2.51], "Si92": [8.6, 2.3, 6.36], "Si93": [3.53, 7.18, 7.22], "Si94": [0.46, 10.25, 6.33], "Si95": [6.07, 2.03, 2.23], "Si96": [6.41, 0.03, 7.99], "Si97": [2.75, 6.85, 0.89], "Si98": [9.26, 7.24, 7.6], "Si99": [3.07, 1.34, 10.81], "Si100": [0.71, 7.64, 7.78], "Si101": [1.84, 4.31, 10.87], "Si102": [9.43, 6.55, 0.59], "Si103": [4.55, 4.57, 7.71], "Si104": [8.79, 6.67, 4.64], "Si105": [8.82, 10.08, 9.07], "Si106": [8.27, 9.43, 0.6], "Si107": [2.06, 10.32, 3.7], "Mn108": [1.56, 8.88, 10.3]}}, "gap_in_hse06_ev": 5.85, "gap_in_r2scan_ev": 4.68, "levels": [{"charges": "+1/0", "above_valence_edge_in_hse06_ev": 1.06, "below_conduction_edge_in_hse06_ev": 4.8, "above_valence_edge_in_r2scan_ev": 0.79}, {"charges": "0/−1", "above_valence_edge_in_hse06_ev": 2.42, "below_conduction_edge_in_hse06_ev": 3.43, "above_valence_edge_in_r2scan_ev": 2.15}, {"charges": "−1/−2", "above_valence_edge_in_hse06_ev": 3.81, "below_conduction_edge_in_hse06_ev": 2.04, "above_valence_edge_in_r2scan_ev": 3.29}], "vertical_levels": [{"from_charge": "+1", "to_charge": "0", "above_valence_edge_in_hse06_ev": 2.72, "below_conduction_edge_in_hse06_ev": 3.14}, {"from_charge": "0", "to_charge": "+1", "above_valence_edge_in_hse06_ev": -0.37, "below_conduction_edge_in_hse06_ev": 6.22, "notes_on_hse06": ["Here it lies within the valence band."]}, {"from_charge": "0", "to_charge": "−1", "above_valence_edge_in_hse06_ev": 4.21, "below_conduction_edge_in_hse06_ev": 1.64}, {"from_charge": "−1", "to_charge": "0", "above_valence_edge_in_hse06_ev": 0.62, "below_conduction_edge_in_hse06_ev": 5.24}, {"from_charge": "−1", "to_charge": "−2", "above_valence_edge_in_hse06_ev": 5.46, "below_conduction_edge_in_hse06_ev": 0.4}, {"from_charge": "−2", "to_charge": "−1", "above_valence_edge_in_hse06_ev": 2.19, "below_conduction_edge_in_hse06_ev": 3.66}], "u_by_charge_in_hse06_ev": {"0": 1.37, "−1": 1.39}, "states_in_hse06": [{"charge": "+1", "unpaired_electrons": 2, "carriers": "on or beside the defect", "lowest_of_the_charges_tried_at_fermi_levels": "below 1.06 eV", "formation_energy_in_r2scan_ev": 3.85, "correction_included_in_hse06_ev": 0.24, "bonds_of_the_added_Mn": "O at 1.61, O at 1.66, O at 1.67, O at 1.69 Å", "atoms_with_most_spin": [{"atom": "Mn108", "spin": 1.71}, {"atom": "O90", "spin": 0.12, "from_the_added_atom_angstrom": 1.6, "bonds": "Mn at 1.61, Hf at 2.07 Å"}], "unpaired_electrons_tried_in_either_method": [0, 2], "starts": {"HSE06": 1, "r²SCAN": 11}, "largest_force_ev_per_angstrom": 0.031, "relaxed_positions_of_atoms_that_moved_over_0.15_angstrom": {"O30": [4.31, 7.0, 1.55], "O65": [2.06, 7.95, 0.31], "Si97": [2.9, 6.68, 0.91]}}, {"charge": "0", "unpaired_electrons": 3, "carriers": "on or beside the defect", "lowest_of_the_charges_tried_at_fermi_levels": "above 1.06 eV and below 2.42 eV", "formation_energy_in_r2scan_ev": 4.64, "bonds_of_the_added_Mn": "O at 1.67, O at 1.74, O at 1.76, O at 1.78 Å", "atoms_with_most_spin": [{"atom": "Mn108", "spin": 2.7}], "unpaired_electrons_tried_in_either_method": [1, 3], "starts": {"HSE06": 1, "r²SCAN": 13}, "largest_force_ev_per_angstrom": 0.029, "relaxed_positions_of_atoms_that_moved_over_0.15_angstrom": {"O30": [4.43, 6.81, 1.62], "O31": [2.34, 2.66, 10.67], "O35": [2.11, 6.45, 2.28], "O62": [3.21, 5.03, 11.37], "O65": [2.37, 7.69, 0.02], "O82": [1.35, 4.68, 9.48], "Si97": [3.04, 6.55, 0.88], "Mn108": [1.58, 8.78, 10.46]}}, {"charge": "−1", "unpaired_electrons": 4, "carriers": "on or beside the defect", "lowest_of_the_charges_tried_at_fermi_levels": "above 2.42 eV and below 3.81 eV", "formation_energy_in_r2scan_ev": 6.79, "correction_included_in_hse06_ev": 0.11, "bonds_of_the_added_Mn": "O at 1.76, O at 1.80, O at 1.88, O at 2.05 Å", "atoms_with_most_spin": [{"atom": "Mn108", "spin": 3.71}], "unpaired_electrons_tried_in_either_method": [0, 2, 4], "starts": {"HSE06": 1, "r²SCAN": 17}, "largest_force_ev_per_angstrom": 0.015, "relaxed_positions_of_atoms_that_moved_over_0.15_angstrom": {"Hf3": [3.08, 10.37, 8.35], "Hf8": [7.83, 3.89, 1.1], "Hf10": [8.34, 10.51, 6.07], "Hf16": [9.22, 4.39, 9.32], "O19": [4.93, 11.13, 8.43], "O22": [9.72, 3.23, 11.33], "O26": [1.05, 10.76, 4.82], "O27": [1.05, 11.05, 7.48], "O29": [9.13, 7.28, 6.23], "O30": [4.48, 6.74, 1.61], "O31": [2.26, 2.59, 10.77], "O33": [10.27, 10.26, 6.35], "O34": [10.91, 7.26, 8.23], "O35": [2.13, 6.5, 2.21], "O36": [0.54, 4.31, 0.8], "O40": [3.92, 8.66, 7.46], "O42": [1.93, 6.67, 7.35], "O45": [1.52, 8.8, 8.74], "O48": [8.57, 6.0, 8.41], "O49": [2.32, 0.68, 1.07], "O55": [7.06, 9.28, 1.58], "O60": [10.17, 5.67, 10.51], "O61": [7.47, 4.03, 10.34], "O62": [3.27, 4.87, 11.49], "O65": [2.48, 7.44, -0.23], "O67": [0.81, 8.69, 6.27], "O69": [2.34, 0.39, 9.54], "O72": [0.67, 10.33, 10.74], "O74": [6.66, 1.45, 8.69], "O75": [4.74, 3.69, 9.06], "O76": [7.61, 10.85, 8.09], "O80": [8.53, 7.86, 3.8], "O82": [1.5, 4.63, 9.44], "O83": [11.05, 4.51, 7.37], "O86": [8.78, 8.72, 8.34], "O90": [3.39, 9.84, 10.2], "Si94": [0.37, 10.26, 6.19], "Si96": [6.26, 0.08, 7.98], "Si97": [3.11, 6.47, 0.84], "Si98": [9.34, 7.27, 7.82], "Si99": [2.99, 1.17, 10.81], "Si100": [0.85, 7.84, 7.65], "Si101": [1.94, 4.15, 10.89], "Si104": [8.9, 6.63, 4.75], "Mn108": [1.96, 8.96, 10.74]}}, {"charge": "−2", "unpaired_electrons": 5, "carriers": "on or beside the defect", "lowest_of_the_charges_tried_at_fermi_levels": "above 3.81 eV", "formation_energy_in_r2scan_ev": 10.07, "correction_included_in_hse06_ev": 0.58, "bonds_of_the_added_Mn": "O at 1.90, O at 2.02, O at 2.02, O at 2.12 Å", "atoms_with_most_spin": [{"atom": "Mn108", "spin": 4.61}], "unpaired_electrons_tried_in_either_method": [1, 3, 5], "starts": {"HSE06": 1, "r²SCAN": 23}, "largest_force_ev_per_angstrom": 0.036, "relaxed_positions_of_atoms_that_moved_over_0.15_angstrom": {"Hf3": [3.17, 10.26, 8.65], "Hf8": [7.83, 3.91, 1.08], "Hf10": [8.32, 10.52, 6.05], "Hf16": [9.28, 4.38, 9.32], "O19": [4.93, 11.18, 8.37], "O22": [9.73, 3.25, 11.33], "O26": [1.05, 10.76, 4.83], "O27": [0.89, 11.09, 7.49], "O29": [9.13, 7.24, 6.26], "O30": [4.49, 6.69, 1.62], "O31": [2.22, 2.57, 10.7], "O32": [9.91, 11.09, 9.15], "O33": [10.24, 10.2, 6.29], "O34": [10.93, 7.29, 8.26], "O35": [2.15, 6.44, 2.25], "O42": [1.95, 6.7, 7.38], "O45": [1.55, 8.82, 8.79], "O48": [8.6, 6.0, 8.46], "O49": [2.31, 0.73, 1.08], "O55": [7.05, 9.16, 1.56], "O57": [3.87, 10.93, 5.86], "O60": [10.21, 5.67, 10.53], "O61": [7.5, 4.01, 10.32], "O62": [3.33, 4.72, 11.59], "O65": [2.43, 7.23, -0.24], "O67": [0.82, 8.71, 6.3], "O69": [2.32, 0.32, 9.59], "O71": [11.13, 1.08, 0.38], "O72": [0.51, 10.35, 10.73], "O74": [6.66, 1.47, 8.64], "O76": [7.58, 10.84, 8.07], "O80": [8.55, 7.86, 3.83], "O82": [1.54, 4.66, 9.47], "O83": [11.05, 4.51, 7.44], "O85": [8.99, 8.01, 0.12], "O86": [8.78, 8.72, 8.36], "O90": [3.53, 9.8, 10.37], "Si94": [0.34, 10.26, 6.2], "Si96": [6.25, 0.1, 7.93], "Si97": [3.12, 6.36, 0.85], "Si98": [9.36, 7.28, 7.85], "Si99": [2.98, 1.17, 10.81], "Si100": [0.88, 7.88, 7.69], "Si101": [1.97, 4.13, 10.91], "Si104": [8.9, 6.62, 4.78], "Si105": [8.65, 10.14, 9.11], "Mn108": [1.83, 8.84, 10.89]}}]}